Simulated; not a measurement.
{"formula": "Mg2VSbO6", "space_group": "R3", "property": "altermagnetism and spin splitting", "method": {"name": "r²SCAN", "program": "dft", "known_error": "Its classing of a given order agreed with a second analysis for all 137 antiferromagnets in our tests, so it is as sure as the calculated order and structure."}, "notes": ["These values belong to the calculated collinear order, which may well not be the real one, and another order would have others.", "The values leave out spin–orbit coupling.", "The remaining notes are on the crystal's structure and ground state.", "r²SCAN can choose the wrong magnetic order, or give one to a crystal that really has none."], "caution": "The crystal's structure or ground state is in some doubt; see the notes after the results.", "values": {"is_altermagnet": false, "largest_spin_moment_within_a_sphere_μB": 1.51}, "structure": {"cell": {"a": 5.144, "c": 13.796}, "sites": [["Mg", "3a", 0, 0, 0], ["Mg", "3a", 0, 0, 0.4993], ["V", "3a", 0, 0, 0.209], ["Sb", "3a", 0, 0, 0.7066], ["O", "9b", 0.0401, 0.3523, 0.7761], ["O", "9b", 0.0418, 0.6838, 0.278]], "relaxed_in": "r²SCAN", "starting_structure": "a calculated one from the Alexandria database"}, "ground_state": {"method": "r²SCAN", "program": "dft", "energy_above_hull_meV_per_atom": 85, "magnetic_order": "antiferromagnetic"}, "notes_on_the_results": {"notes": ["In the calculated order, spins are opposed in 2/3 of the V–V pairs at 5.14 Å and in 2/3 at 5.47 Å. The real crystal's pattern can be another.", "It isn't an altermagnet, since a translation takes one spin's atoms to the other's, which makes the two spins' bands the same at every k-point. None of the orders that were searched is one.", "The remaining notes are on the crystal's structure and ground state.", "Without a U, the gap in r²SCAN of a compound with moments on an open d shell can be several times too narrow."]}}